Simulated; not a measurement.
{"formula": "AgHg3SbO6", "space_group": "R-3c", "property": "Bader charges", "method": {"name": "r²SCAN, with Bader's analysis of the density", "program": "our DFT code", "known_error": "In our tests on over 100 crystals, our DFT code's and VASP's mean charges of an element differed by 0.01 e in the median, and by about 0.3 e at most, in perchlorates, where our DFT code's match a calculation with all the electrons."}, "notes": ["A Bader charge is not an oxidation state: in a salt it's usually smaller, and in an alloy it also counts how the atoms share the space.", "Our own script averages the atoms' charges, and gives any maximum of the density on a bond between two like atoms of a non-metal or metalloid to those atoms.", "The values leave out spin–orbit coupling.", "The remaining notes are on the crystal's structure and ground state.", "r²SCAN puts Cu's and Ag's filled d levels too high, so such a compound's gap is typically 0.8 to 1.5 eV too narrow, and can close."], "structure": {"cell": {"a": 9.655, "c": 12.609}, "sites": [["Ag", "6a", 0, 0, 0.25], ["Hg", "18e", 0.3427, 0, 0.25], ["Sb", "6b", 0, 0, 0], ["O", "36f", 0.0914, 0.193, 0.4062]], "relaxed_in": "r²SCAN", "starting_structure": "a measured one from the Crystallography Open Database"}, "values": {"mean_charges_e": {"Ag": 0.66, "Hg": 1.01, "Sb": 2.99, "O": -1.11}, "mean_basin_volumes_Å3": {"Ag": 19.1, "Hg": 21.6, "Sb": 8.9, "O": 12.8}}, "ground_state": {"method": "r²SCAN", "program": "our DFT code", "energy_above_hull_meV_per_atom": 16, "magnetic_order": "none"}, "run_times": {"this_property": ["Our DFT code, r²SCAN single point with Bader charges (22 atoms, 112 k-points): 29 s on 4 vCPUs (AMD EPYC)."]}}